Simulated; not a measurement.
{"formula": "MnAl6Si4O19", "space_group": "P2_1/m", "property": "refractive index and optical absorption", "method": {"name": "r²SCAN+U by independent particles, moved to HSE06's gap, without excitons, local fields, phonons or spin–orbit coupling", "program": "dft", "known_error": "We have no test on magnets, and in our tests on 54 other crystals with direct gaps over 1.2 eV, it missed the refractive index measured below the gap by 3% on average."}, "notes": ["In a magnet one shift for all transitions is crude, and those within an ion's own shell, which colour many such crystals, are missing.", "The onsets share the error of HSE06's gap. In our tests on 44 magnetic insulators of 3d metals, HSE06 missed the measured gap, mostly an edge of absorption, by 0.7 eV on average, and was usually too wide.", "The remaining notes are on the crystal's structure and ground state.", "In our tests on oxides, the gap in r²SCAN with a U missed measured ones by 0.5 eV on average, and was about as often too wide as too narrow.", "r²SCAN+U can choose the wrong magnetic order, or give one to a crystal that really has none."], "structure": {"cell": {"a": 9.504, "b": 5.684, "c": 11.779, "beta": 107.89}, "sites": [["Mn", "2e", 0.1359, 0.25, 0.374], ["Al", "2e", 0.1785, 0.25, 0.0955], ["Al", "2e", 0.4083, 0.25, 0.865], ["Al", "4f", 0.0922, 0.0025, 0.8338], ["Al", "4f", 0.4341, 0.0085, 0.3076], ["Si", "2e", 0.6042, 0.25, 0.1509], ["Si", "2e", 0.6717, 0.25, 0.5335], ["Si", "2e", 0.8238, 0.25, 0.9059], ["Si", "2e", 0.9919, 0.25, 0.5822], ["O", "2e", 0.0454, 0.25, 0.1744], ["O", "2e", 0.1265, 0.25, 0.5232], ["O", "2e", 0.2179, 0.25, 0.845], ["O", "2e", 0.3399, 0.25, 0.2098], ["O", "2e", 0.5137, 0.25, 0.0124], ["O", "2e", 0.5172, 0.25, 0.5987], ["O", "2e", 0.5497, 0.25, 0.398], ["O", "2e", 0.6673, 0.25, 0.8052], ["O", "2e", 0.7812, 0.25, 0.1659], ["O", "2e", 0.8276, 0.25, 0.4914], ["O", "2e", 0.9632, 0.25, 0.8536], ["O", "4f", 0.0108, 0.012, 0.6683], ["O", "4f", 0.1586, 0.5134, 0.0118], ["O", "4f", 0.2836, 0.0115, 0.3878], ["O", "4f", 0.4293, 0.5066, 0.7868]], "relaxed_in": "r²SCAN+U (U = 1.7 eV on Mn)", "starting_structure": "a calculated one from the Alexandria database"}, "values": {"refractive_index_at_long_wavelengths": 1.8, "electronic_permittivity": 3.23, "refractive_index_at_589_nm": 1.86, "refractive_index_at_589_nm_by_polarisation": {"perpendicular to the ab plane": 1.78, "along a": 1.88, "along b": 1.92}, "birefringence_at_long_wavelengths": 0.095, "birefringence_at_589_nm": 0.136, "abbe_number": 12, "onset_of_direct_absorption_at_1_per_μm_eV": 2.86, "onset_above_band_gap_eV": 0.01, "onset_of_direct_absorption_at_10_per_μm_eV": 3.47, "direct_absorption_at_589_nm_per_μm": 0, "efficiency_of_an_ideal_solar_cell_0.5_μm_thick_by_direct_absorption_percent": 5.6}, "ground_state": {"method": "r²SCAN+U", "program": "dft", "energy_above_hull_meV_per_atom": 74, "magnetic_order": "antiferromagnetic"}, "notes_on_the_results": {"notes": ["Every transition is moved up by 1.18 eV, which makes the least direct gap 2.86 eV, as in HSE06. That is also its band gap, to within 0.02 eV.", "The transition across r²SCAN+U's least direct gap, at Γ, is weak: its Kane energy 2|p|²/m is 0.04 eV, as a mean over polarisations. That is summed over the 2 transitions within about 0.03 eV of the lowest. No transition at that point up to 3.0 eV higher has a mean Kane energy of 1 eV.", "Some polarisation reaches 1 per μm at 2.86 eV, and at 3.14 eV all of them do, a spread of 0.28 eV. The first polarisation lies at 7° from a and the last nearly perpendicular to the ab plane, 87° apart. In between, the strongest absorption falls back to 0.53 per μm, at 3.07 eV.", "Up to 10 eV, the mean ε₂, smoothed by 0.1 eV, has peaks of 1.5 at 3.7 eV, 1.2 at 5.1 eV and 1.1 at 6.4 eV.", "Sunlight (AM1.5G) offers 2.8 mA/cm² above the band gap of 2.85 eV, of which a film 500 nm thick on a mirror, with no reflection at its front, absorbs 2.4. With only the radiative loss of a perfect absorber with that gap, a film's efficiency would be 5.6%."]}, "run_times": {"this_property": ["HSE06 single point with band energies (60 atoms, 12 k-points, bands at 7 k-points, spin-polarised): 2.5 min on 32 vCPUs (Intel Xeon).", "r²SCAN+U single point with independent-particle optics (60 atoms, 72 k-points, 36-point k-mesh for the optics, 319 bands, k·p interpolation between the k-points, spin-polarised): 2.0 min on 16 vCPUs (AMD EPYC).", "r²SCAN+U single point with independent-particle optics (60 atoms, 72 k-points, 1 k-point for the optics, 88 empty bands, spin-polarised): 3.3 min on 16 vCPUs (AMD EPYC).", "Together these used 2.7 vCPU-hours."]}}